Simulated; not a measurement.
{"formula": "Ba2CoMoO6", "space_group": "Fm-3m", "property": "magnetic ordering temperature, exchange couplings and magnons", "method": {"name": "r²SCAN+U (U = 2.3 eV on Co and 2.7 eV on Mo) fit to collinear orders' energies, with a classical Monte Carlo", "program": "The DFT code and UppASD 6.0.2", "known_error": "On oxides and fluorides with a U it was mostly too low, and came within a quarter of the measured ordering temperature for 7 of 9 in our first test but only 1 of 11 in a second, where it gave 0.1 to 2 times the measured one, and it was far too high for a ferromagnetic iodide."}, "notes": ["The couplings are from the energies of collinear orders, with the relaxed crystal held. 10 runs were made, in cells of up to 40 atoms. The k-meshes have 16 to 36 points.", "The Curie–Weiss temperature is much rougher than an ordering temperature, and can have the wrong sign where couplings compete.", "A coupling's neighbours are the number of such pairs that an atom of its first site has, on average.", "With the same couplings, quantum spins S would have mean-field and Curie–Weiss temperatures (S + 1)/S times as large as these classical ones.", "With a U the couplings and magnons may still be too strong. Classical spins order too low, which can hide that in the temperature.", "The remaining notes are on the crystal's structure and ground state.", "In our tests on oxides, the gap in r²SCAN with a U missed measured ones by 0.5 eV on average, and was about as often too wide as too narrow.", "r²SCAN+U can choose the wrong magnetic order, or give one to a crystal that really has none."], "caution": "Some of these results are doubtful; see the notes after them.", "structure": {"cell": {"a": 8.104}, "sites": [["Ba", "8c", 0.25, 0.25, 0.25], ["Co", "4a", 0, 0, 0], ["Mo", "4b", 0.5, 0.5, 0.5], ["O", "24e", 0.2623, 0, 0]], "relaxed_in": "r²SCAN+U (U = 2.3 eV on Co and 2.7 eV on Mo)", "starting_structure": "a measured one from the Crystallography Open Database"}, "values": {"neel_temperature_K": 26, "mean_field_temperature_K": 35, "curie_weiss_temperature_K": -39, "model_keeps_the_order": true, "magnon_bandwidth_meV": 6.3, "mean_spins_with_what_they_induce_μB": {"Co": 3.0}, "chief_couplings": [{"pair": "Co–Co", "distance_Å": 5.73, "neighbours": 12, "spins": "half opposed", "J_meV": -0.09}, {"pair": "Co–Co", "distance_Å": 8.1, "neighbours": 6, "spins": "opposed", "J_meV": -1.49}]}, "ground_state": {"method": "r²SCAN+U", "program": "dft", "energy_above_hull_meV_per_atom": 0, "magnetic_order": "antiferromagnetic"}, "notes_on_the_results": {"notes": ["They are fitted to E = −Σ J e·e over pairs of unit vectors, so a positive J favours parallel spins. There are 2 couplings, out to 8.1 Å, which take in those of longer bonds. The fit misses the energies by 0.05 meV per spin, where those energies span 9.5 meV per spin.", "All of one atom's couplings add up to: Co +8.93 meV. In such a sum each counts as positive where it favours this order. In the model, parallel spins lie 9.5 meV per spin above this order, with the structure held.", "In the model this order is stable against every small turn, so no spiral, canting or other order lies lower.", "The order's stiffness depends on distant couplings, which stand in for all longer ones, so the Monte Carlo's figure is rough.", "The magnons are from linear spin-wave theory without anisotropy, and long waves travel at 4.5 km/s. But the long waves depend too much on distant couplings for that to be given as a value."]}, "run_times": {"this_property": ["r²SCAN+U single point, 8 runs (spin-polarised): from 30 s (20 atoms, 32 k-points) to 2.3 min (40 atoms, 16 k-points) on 4 vCPUs (AMD EPYC), summing to 8.7 min.", "r²SCAN+U single point, 2 runs (40 atoms, 16 k-points, spin-polarised): 45 s each on 16 vCPUs (AMD EPYC).", "UppASD, classical Heisenberg Monte Carlo temperature scan with the model's ground state and spin waves (2 spins and 18 couplings per cell, supercells of some thousands of spins): 22 s on 16 vCPUs (AMD EPYC).", "Together these used 65 vCPU-minutes."]}}